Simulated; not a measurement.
{"formula": "K3Br2F", "space_group": "Pnma", "property": "orbital make-up of the electronic states", "method": {"name": "r²SCAN+rVV10, with Löwdin's projections of the states", "program": "our DFT code", "known_error": "In our tests on 61 crystals, our DFT code and VASP agreed within 0.05 eV on a centre and 1 point on a share nine times in ten, but another choice of orbitals often changes a share by 10 to 60% of itself, and typically moves a centre by 0.1 eV, or by 0.3 for an early metal's d and 0.7 for a metal's p."}, "notes": ["Our DFT code projects the states on free atoms' orbitals, made orthogonal by Löwdin's method, and our own script averages over energy, so counts and shares are approximate.", "A shell's centre is the mean energy of the middle 80% of its filled states, over all its element's atoms, and its marks are the means around their 10% and 90% points. Its count includes its share of the bonds, so a formally empty shell has one too.", "What a shell has below the lowest energy that is counted, as in the 2s bands of N, O and F, is left out, so its count can be short.", "Energies are from the valence-band top, and states are counted down to −12 eV, or −17 for K 3p. A shell may have gaps between its marks, so its centre is a mean and needn't be a level. Weight in a distant band can pull a mark far out, and the centre too.", "The shares of the highest filled and the lowest empty state are means over any states that are degenerate with them. Those within 0.3 eV can differ, since a flatter band nearby can outweigh that state.", "These states are calculated without spin–orbit coupling, which would split Br 4p.", "The remaining notes are on the crystal's structure and ground state.", "The gap of a halide in r²SCAN+rVV10 is typically 25 to 35% too narrow, by our tests."], "caution": "Some of these results are doubtful; see the notes after them.", "values": {"filled_shells": {"K 3p": {"electrons_per_atom": 6.0, "centre_eV": -11.19, "lower_mark_eV": -11.4, "upper_mark_eV": -10.9}, "Br 4p": {"electrons_per_atom": 5.8, "centre_eV": -0.52, "lower_mark_eV": -1.0, "upper_mark_eV": -0.2}, "F 2p": {"electrons_per_atom": 5.9, "centre_eV": -1.02, "lower_mark_eV": -1.2, "upper_mark_eV": -0.5}}, "shares_within_0.3_eV_of_the_valence_band_top_percent": {"Br 4p": 90, "F 2p": 8, "the rest": 1}, "shares_within_0.3_eV_of_the_conduction_band_bottom_percent": {"Br 4p": 2, "the rest": 98}, "shares_of_the_highest_filled_state_percent": {"Br 4p": 95, "F 2p": 4, "the rest": 1}, "shares_of_the_lowest_empty_state_percent": {"the rest": 100}}, "structure": {"cell": {"a": 12.466, "b": 4.439, "c": 13.045}, "sites": [["K", "4c", 0.0616, 0.25, 0.1481], ["K", "4c", 0.2232, 0.25, 0.7953], ["K", "4c", 0.358, 0.25, 0.0544], ["Br", "4c", 0.3334, 0.25, 0.4861], ["Br", "4c", 0.4887, 0.25, 0.8321], ["F", "4c", 0.2491, 0.25, 0.2103]], "relaxed_in": "r²SCAN+rVV10", "starting_structure": "a calculated one from the Alexandria database"}, "ground_state": {"method": "r²SCAN+rVV10", "program": "our DFT code", "energy_above_hull_meV_per_atom": 46, "magnetic_order": "none"}, "notes_on_the_results": {"notes": ["The highest energy at which K 3p holds most of the states is −10.73 eV, and the next band begins 9.35 eV above that.", "The rest of the states lies in shells that aren't named, such as most elements' outer s, or in no orbital, as between the atoms. At the conduction-band bottom it is so large that the named shells are a poor description. Most metals' empty p shells aren't projected on, so their neighbours' counts and shares take in part of that weight."]}, "run_times": {"this_property": ["Our DFT code, r²SCAN+rVV10 single point with density of states (24 atoms, 54 k-points, 325-point k-mesh for the density of states): 76 s on 16 vCPUs (Intel Xeon)."]}}